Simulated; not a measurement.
{"formula": "Cs2CoSe2", "space_group": "Ibam", "property": "band gap and magnetic moments under pressure", "method": {"name": "r²SCAN+rVV10, from cells of slightly less and more volume with the shape and atoms relaxed, at 0 K", "program": "dft", "known_error": "In our tests of r²SCAN on nine mostly stiff crystals without moments, the gap's dE/d ln V was on average 1.0 eV from the measured one and its dE/dP 7 meV per GPa, though a soft crystal's error per GPa can be many times that, and those tests say nothing of a magnet's slopes."}, "notes": ["The remaining notes are on the crystal's structure and ground state.", "Without a U, the gap in r²SCAN+rVV10 of a compound with moments on an open d shell can be several times too narrow.", "r²SCAN+rVV10 can choose the wrong magnetic order, or give one to a crystal that really has none."], "caution": "Some of these results are doubtful; see the notes after them.", "structure": {"cell": {"a": 7.385, "b": 14.222, "c": 6.523}, "sites": [["Cs", "8j", 0.1642, 0.3513, 0], ["Co", "4a", 0, 0, 0.25], ["Se", "8j", 0.1698, 0.0936, 0]], "relaxed_in": "r²SCAN+rVV10", "starting_structure": "a calculated one from the Materials Project"}, "values": {"gap_slope_with_pressure_meV_per_GPa": -38.9, "gap_slope_with_log_volume_eV": 0.88, "least_direct_gap_slope_with_log_volume_eV": 0.8, "log_moment_slope_with_log_volume": 0.18, "hydrostatic_bulk_modulus_GPa": 22.5}, "ground_state": {"method": "r²SCAN+rVV10", "program": "dft", "energy_above_hull_meV_per_atom": 0, "band_gap_eV": 1.51, "magnetic_order": "antiferromagnetic"}, "notes_on_the_results": {"notes": ["With 2% less and more volume (steps of 0.02 in ln V), and the shape and atoms relaxed, in the same magnetic order, the pressure changes by +0.48 and −0.42 GPa, which is a bulk modulus of 22.5 GPa. Each 1% of volume changes a by 0.42%, b by 0.34% and c by 0.24%.", "The r²SCAN+rVV10 gap changes by −19 meV when squeezed and by +16 meV when stretched, so dE/d ln V is 0.88 eV and dE/dP is −38.9 meV per GPa.", "The least direct gap changes by −18 meV when squeezed and by +14 meV when stretched, so its dE/d ln V is 0.80 eV and its dE/dP is −35.4 meV per GPa.", "The integral of the spin density's size, which is 0.53 μB per atom, changes by −0.37% when squeezed and by +0.33% when stretched, so d ln m/d ln V is 0.18.", "Its elastic constants didn't settle whether the structure is mechanically stable, and these results are for it with its symmetry kept.", "A slope of under 1 eV in the volume is within the method's error, so even its sign is unsure."]}, "run_times": {"this_property": ["r²SCAN+rVV10 relaxation in a fixed cell, 6 runs (20 atoms, 60 k-points, spin-polarised): from 31 s (1 step) to 57 s (3 steps) on 16 vCPUs (AMD EPYC), summing to 4.1 min.", "r²SCAN+rVV10 single point with band energies, 3 runs (20 atoms, 60 k-points, bands at 27 k-points, spin-polarised): 29 to 42 s each on 16 vCPUs (AMD EPYC), summing to 1.8 min.", "Together these used 94 vCPU-minutes."]}}